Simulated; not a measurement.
{"property": "XPS core-level shifts at a defect", "host": "rock-salt MgO", "formula": "MgO", "space_group": "Fm-3m", "defect": "Al on a site of Mg next to a vacancy of Mg", "symbol": "Al_Mg–v_Mg(-1)", "charge": -1, "series": ["Core-level shifts of Al in rock-salt MgO", "Core-level shifts of the host's atoms around a guest on a site of Mg next to a vacancy of Mg in rock-salt MgO"], "method": "Every value is calculated by DFT, and not measured, in the plane-wave PAW program VASP 6.6.1. The cell has 160 sites, on a lattice from r²SCAN in our DFT code, with one mean-value k-point, a cutoff of 410 eV and the PAW files Al_GW, Mg_GW and O. The start is the lowest state of this charge in an earlier search of many sites, shapes and spins, in r²SCAN and HSE06. Its relaxation is in the meta-GGA r²SCAN, as a closed shell. That state's bonds, charges and core levels are used to choose at most three atoms, within 5.5 Å of the defect. On that structure, r²SCAN, the screened hybrid HSE06 and the GGA PBEsol give each one's binding energy as the difference of two total energies (ΔSCF), without and with a whole core hole. Its electron leaves the cell, the valence electrons relax, and the atoms and the other core electrons are held. The hole has no spin, and there is no spin–orbit coupling. Such an energy holds a constant of the PAW file, so only its shift is given, from a reference in the same supercell. Our own code aligns each cell with the perfect one by its far atoms' core levels, and takes out the potential of a charged defect's images, as Kumagai and Oba's point charges (Phys. Rev. B 89, 195205) in the crystal's calculated static permittivity. Bader charges are from critic2, with the smooth valence density summed in the whole density's basins, so they can differ from all-electron ones. The warm-ups start from neutral atoms' density, which in a charged cell draws a harmless warning from VASP's mixer (BRMIX).", "definitions": "A positive shift is to a higher binding energy. It's that between two peaks of one sample, with one Fermi level, in the limit of few defects. A defect that moves the Fermi level also moves all the peaks together, which isn't counted. A charged defect's own potential is counted, with no screening by free carriers or by a nearby defect of the other sign. The initial-state part is from the Kohn–Sham core level in the ground state, and the screening part is the rest, which is negative where the electrons screen the hole better than at the reference. The final state is the one that an SCF with a closed shell reached, and there are no satellites, widths or intensities. Few atoms lie beside a dilute defect, so a shift doesn't show that its peak could be seen. A small v is a vacancy.", "lab_check": "This method missed its lab check, whose mark was a mean miss of 25%. On 36 shifts of a host's atom with one or two known bonds changed, r²SCAN's mean miss was 0.63 eV, or 56% of the measured shifts' mean size (59% in HSE06 and 52% in PBEsol). Of the 34 that were measured at 0.3 eV or more, it gave 33 the right sign and 1 almost no shift, but it gave the smaller shift of Si–H in silicon the wrong sign. All are lines of O, C, Si, Ge or As, so no metal's line was checked, and none was measured at a lone defect in a bulk crystal. They are of the same bond at a surface, at an interface or in a film, where its strain, screening and charge differ. Our shift was too large in 13 of the 14 where our defect was charged (mostly O–H), and too small in 15 of the 22 where it was neutral. On 6 shifts between two forms of a guest, mostly in heavily doped or implanted samples, r²SCAN's mean miss was 2.55 eV (89%), with every sign right. Most of that miss is from two shifts in SiO₂ between forms of opposite charge, which it made about 2.5 times too large.", "known_error": "In our tests in r²SCAN, a cell about twice as large moved 35 shifts at 16 charged defects by a mean 0.02 eV (1.5% of their mean size) and at most 0.08, and 12 shifts at 6 neutral ones by a mean 0.04 eV (6%) and at most 0.15, at a deep defect in silicon. A cutoff of 600 eV with harder PAW files for the light elements moved 20 shifts by a mean 0.01 eV (0.7%). Like atoms' core levels in the perfect cells differ by up to 0.04 eV, and mostly by under 0.01, so a shift of under 0.1 eV means little. Searching 61 defects again, with three times the random moves, found a lower state at 7 of their 183 stable charges (4%).", "notes": ["In our tests on a few gas molecules, the frozen core of this PAW file for Al put two Al 2p shifts a mean 0.15 eV (12%) off all-electron ΔSCF's in PySCF."], "lines": [{"line": "Al 2p", "atom": "Al1", "which": "the defect's own Al", "neighbours_in_r²SCAN": "6 O at 1.90 to 2.07 Å", "Bader_charge_in_r²SCAN_e": 2.5, "against": "the line of Al_Mg(+1) in the same crystal", "shift_eV": {"r²SCAN": -0.85, "HSE06": -0.84, "PBEsol": -0.83}, "agreement_between_methods": "The three methods agree on the sign. They span 0.02 eV, or 2% of their mean size.", "parts_in_r²SCAN_eV": {"initial_state": -0.86, "screening": 0.01}, "alignment_and_images_included_in_r²SCAN_eV": -0.79, "reference_sites_in_r²SCAN": [{"neighbours": "6 O at 1.97 Å", "Bader_charge_e": 2.5}]}, {"line": "O 1s", "atom": "O3", "which": "the O whose bonds the defect changes most, or one of several such, which is on or near a site of its own, 1.9 Å from the nearest part of the defect", "neighbours_in_r²SCAN": "1 Al at 1.90 Å and 4 Mg at 2.00 to 2.20 Å", "Bader_charge_in_r²SCAN_e": -1.66, "against": "the line of O in the perfect crystal", "shift_eV": {"r²SCAN": -0.56, "HSE06": -0.55, "PBEsol": -0.55}, "agreement_between_methods": "The three methods agree on the sign. They span 0.01 eV, or 2% of their mean size.", "parts_in_r²SCAN_eV": {"initial_state": -0.62, "screening": 0.06}, "alignment_and_images_included_in_r²SCAN_eV": -0.41, "reference_sites_in_r²SCAN": [{"neighbours": "6 Mg at 2.10 Å", "Bader_charge_e": -1.67}]}, {"line": "O 1s", "atom": "O10", "which": "of the O at and around the defect, the one with the largest initial-state shift, which is on or near a site of its own, 2.2 Å from the nearest part of the defect", "neighbours_in_r²SCAN": "5 Mg at 1.98 to 2.05 Å", "Bader_charge_in_r²SCAN_e": -1.64, "against": "the line of O in the perfect crystal", "shift_eV": {"r²SCAN": -1.14, "HSE06": -1.13, "PBEsol": -1.09}, "agreement_between_methods": "The three methods agree on the sign. They span 0.05 eV, or 4% of their mean size.", "parts_in_r²SCAN_eV": {"initial_state": -1.23, "screening": 0.09}, "alignment_and_images_included_in_r²SCAN_eV": -0.4, "reference_sites_in_r²SCAN": [{"neighbours": "6 Mg at 2.10 Å", "Bader_charge_e": -1.67}]}], "structure_in_r²SCAN": {"shape": "One Al lies on a 6-fold site of Mg, with 6 O at 1.90 to 2.07 Å. A 6-fold site of Mg is empty, 2.89 Å from the Al.", "largest_force_eV_per_Å": 0.02, "triplet_above_the_closed_shell_at_this_structure_and_k_point_eV": 6.04, "nearest_and_most_shifted_atoms": {"columns": "atom, x, y and z (Å from the defect's middle), Bader charge (e), and initial-state shift (eV; Al 2p, Mg 2p and O 1s) from its own site in the perfect crystal, or for one of the defect's own atoms from its reference", "rows": ["Al1 0.000 1.020 1.020 +2.50 -0.86", "O2 0.000 1.199 -0.870 -1.66 -0.62", "O3 0.000 -0.871 1.198 -1.66 -0.62", "O4 -1.974 1.084 1.084 -1.69 +0.11", "O5 1.975 1.084 1.083 -1.69 +0.11", "O6 0.000 1.102 3.087 -1.68 -0.02", "O7 0.000 3.090 1.101 -1.68 -0.02", "O8 0.000 -1.016 -3.257 -1.64 -1.21", "O9 0.000 -3.257 -1.015 -1.64 -1.22", "O10 2.245 -1.017 -1.016 -1.64 -1.23", "O11 -2.245 -1.017 -1.017 -1.64 -1.23", "Mg12 0.001 -3.055 -3.054 +1.67 -0.52", "Mg13 0.000 1.008 -3.062 +1.67 -0.24", "Mg14 2.037 -1.024 -3.055 +1.67 -0.54", "Mg15 -2.037 -1.025 -3.055 +1.67 -0.54", "Mg16 0.000 -3.064 1.008 +1.67 -0.25", "Mg17 0.001 -5.239 -1.021 +1.66 -0.65", "Mg18 0.001 -1.021 -5.239 +1.66 -0.65", "Mg19 4.222 -1.024 -1.023 +1.66 -0.66", "Mg20 -4.223 -1.023 -1.024 +1.66 -0.66"]}, "references": {"Al_Mg(+1)": "One Al lies on a 6-fold site of Mg, with 6 O at 1.97 Å."}, "primitive_cell_Å": ["2.1019 -2.1019 0.0000", "-2.1019 0.0000 -2.1019", "2.1019 2.1019 0.0000"], "supercell_matrix": [[1, 4, 5], [-1, -2, 3], [3, -2, -1]], "nearest_image_Å": 12.6}, "run_times": ["r²SCAN relaxation in VASP, with core levels and a triplet's single point, 2 runs (159 to 160 atoms): 330 to 352 s each on 16 vCPUs (AMD EPYC).", "r²SCAN relaxation of the perfect cell in VASP, with core levels and Bader charges (160 atoms): 262 s on 16 vCPUs (AMD EPYC).", "r²SCAN single point in VASP, and its Bader charges in critic2, 3 runs (159 to 160 atoms): 206 to 300 s each on 16 vCPUs (AMD EPYC).", "r²SCAN single points without a core hole and with each, in VASP, from a semilocal warm-up, 3 runs (159 to 160 atoms): 268 to 641 s each on 16 vCPUs (AMD EPYC).", "HSE06 single point without a core hole, in VASP, from a semilocal warm-up, 3 runs (159 to 160 atoms): 462 to 760 s each on 16 vCPUs (AMD EPYC, Intel Xeon).", "HSE06 single point with a core hole, in VASP, from a semilocal warm-up, 5 runs (159 to 160 atoms): 364 to 778 s each on 16 vCPUs (AMD EPYC, Intel Xeon).", "PBEsol single points without a core hole and with each, in VASP, from a semilocal warm-up, 3 runs (159 to 160 atoms): 115 to 239 s each on 16 vCPUs (AMD EPYC, Intel Xeon).", "PBEsol single point without a core hole, in VASP, from a semilocal warm-up (160 atoms): 59 s on 16 vCPUs (AMD EPYC)."]}